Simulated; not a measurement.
{"formula": "SrNiSn3", "space_group": "I4mm", "property": "phonon-limited electrical resistivity", "method": {"name": "Harmonic phonons and their coupling to the electrons by linear response in r²SCAN, without spin–orbit coupling, and then the Boltzmann equation, whose result our own script scales to the converged plasma energy", "program": "dft", "known_error": "In our tests it gave 0.35 to 1.6 times the measured resistivities of 37 compounds, and typically 0.85 times."}, "notes": ["The mesh of phonons stands for a supercell 13 Å wide. The electrons' smearing of 0.4 eV, with which the phonons were calculated, can hide a weak charge-density wave. For the sums over the Fermi surface, the phonons and their coupling were interpolated onto a much denser mesh.", "The resistivity that is given without an axis is the inverse of the conductivity's mean over directions, the mean free path is a mean too, and the plasma energy a root mean square.", "In our tests on 20 superconductors, λ in r²SCAN was typically 1.5 times the value inferred from experiment."], "caution": "Some of these results are doubtful; see the notes after them.", "values": {"resistivity_300K_microohm_cm": 21, "resistivity_by_axis_300K_microohm_cm": {"a": 20, "c": 25}, "resistivity_rise_300K_percent_per_K": 0.35, "resistivity_77K_microohm_cm": 4.1, "resistivity_of_8nm_wire_along_best_of_three_axes_300K_microohm_cm": 40, "current_weighted_mean_free_path_300K_nm": 10, "drude_lifetime_300K_fs": 13, "electronic_thermal_conductivity_by_wiedemann_franz_300K_W_per_m_K": 35, "plasma_energy_eV": 4.3, "plasma_energy_by_axis_eV": {"a": 4.5, "c": 3.8}, "root_mean_square_fermi_speed_1e6_m_per_s": 0.69, "states_of_both_spins_at_fermi_level_per_eV_per_atom": 0.35, "electron_phonon_coupling_lambda": 0.33, "transport_electron_phonon_coupling": 0.33, "phonon_energy_below_which_half_of_the_transport_coupling_lies_meV": 11, "phonon_energy_below_which_half_of_the_resistivity_at_77K_lies_meV": 10}, "structure": {"cell": {"a": 4.74, "c": 10.919}, "sites": [["Sr", "2a", 0, 0, 0], ["Ni", "2a", 0, 0, 0.3408], ["Sn", "2a", 0, 0, 0.5688], ["Sn", "4b", 0, 0.5, 0.2499]], "relaxed_in": "r²SCAN", "starting_structure": "a measured one from the Crystallography Open Database"}, "ground_state": {"method": "r²SCAN", "program": "dft", "energy_above_hull_meV_per_atom": 7, "magnetic_order": "none"}, "notes_on_the_results": {"notes": ["In μΩ cm, the resistivity is 1207 times the transport coupling, λ_tr, over the square of the plasma energy in eV, times 0.98 for how fully 300 K excites the phonons, and times 0.98 for the rest: the current favours the states that scatter least, and the bands change within kT of the Fermi level. The rise with temperature and the value at 77 K are by Ziman's formula, which at 77 K lay 10 to 80% above the full Boltzmann equation in our tests.", "The wire is a square one along a, the best of three directions at right angles, whose walls scatter every electron diffusely. Wires in other directions may differ: in our two tests on cubic metals, they gave up to 7% more in NiAl, and about twice as much in ReO₃.", "The mean free path isn't scaled to the converged plasma energy, and its convergence with the mesh for the Fermi surface wasn't checked. With an eighth of the points on the mesh for the Fermi surface, the resistivity comes out within 1%, and the wire's differs by 1%. The full mesh's density of states is within 3% of the converged one. The phonons' own mesh wasn't refined. At q = (0.5, 0, 0.5) in the reciprocal axes of the cell that is given, where a distortion would double the primitive cell, the phonons are merely interpolated, so an instability there could be missed."]}, "run_times": {"this_property": ["r²SCAN single point, 2 runs (5 atoms): 6 s (75 k-points) and 15 s (864 k-points) on 4 vCPUs (Intel Xeon).", "r²SCAN relaxation (5 atoms, 400 k-points, 2 steps): 13 s on 4 vCPUs (Intel Xeon).", "r²SCAN DFPT electron–phonon coupling with its ground state, Boltzmann resistivity and Eliashberg equations (5 atoms, 128 k-points, 16-point q-mesh, 3,456-point fine k- and q-mesh): 30 min on 16 vCPUs (AMD EPYC).", "Together these used 7.9 vCPU-hours."]}}